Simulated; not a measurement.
{"material": "amorphous Hf₈₃Ti₉Zr₈ oxide", "nominal_atomic_percent": {"Hf": 27.67, "O": 66.67, "Ti": 3.0, "Zr": 2.67}, "how_its_cells_were_made": "The learned potential PET-MAD-S 1.6 cooled 6 melts of about 100 atoms (starting temperature 4100 to 4400 K) at 90 to 290 K/ps, with its pressure corrected to DFT's, to 45% of their starting temperature, and then to 300 K in a few ps. VASP, in r²SCAN+rVV10 without spin, then relaxed each glass's atoms and volume at 0 K. Springs kept the hot anions from pairing. So fast a quench leaves more disorder than a real glass has, and the composition may really crystallise or unmix.", "cell": "Number 2 of 6. One cell's values scatter about the glass's.", "atoms_in_the_cell": {"Hf": 28, "O": 66, "Ti": 3, "Zr": 2}, "structure": {"method": "A learned potential's quench, last relaxed in r²SCAN+rVV10 by our DFT code.", "cubic_cell_side_angstrom": 10.633, "positions_angstrom": {"Hf": [[7.48, 0.25, 0.77], [9.18, 3.07, 0.66], [7.72, 5.14, 2.85], [3.99, 1.65, 5.3], [1.62, 9.25, 4.38], [5.77, 9.53, 6.67], [0.82, 2.07, 5.0], [2.51, 5.03, 4.26], [8.28, 7.06, 6.14], [0.85, 0.7, 10.56], [6.97, 1.63, 3.89], [5.64, 3.01, 1.39], [9.39, 4.23, 5.54], [5.23, 6.8, 4.43], [2.11, 4.37, 0.37], [3.36, 5.14, 7.61], [4.66, 7.12, 1.39], [6.79, 5.08, 9.59], [9.8, 5.94, 8.98], [8.84, 10.11, 5.81], [6.02, 4.13, 6.31], [1.93, 7.64, 10.1], [9.68, 8.34, 0.87], [2.91, 1.58, 2.46], [2.39, 10.61, 7.68], [1.03, 7.2, 6.76], [8.35, 2.27, 8.08], [7.16, 8.22, 9.38]], "O": [[6.85, 0.14, 5.49], [0.26, 7.64, 8.59], [6.34, 2.37, 7.99], [5.83, 2.46, 5.31], [4.1, 3.12, 6.92], [0.42, 9.3, 2.77], [1.87, 5.36, 6.27], [6.8, 5.8, 5.32], [2.91, 0.12, 4.04], [6.44, 6.73, 2.59], [5.91, 4.17, 2.97], [10.06, 2.54, 6.39], [0.62, 9.35, 0.02], [9.91, 8.3, 5.93], [1.67, 4.88, 2.33], [7.93, 4.01, 6.97], [8.96, 7.01, 2.24], [8.72, 6.97, 10.31], [0.5, 4.1, 4.5], [0.87, 5.42, 9.81], [8.8, 0.5, 7.41], [0.85, 1.53, 2.94], [3.05, 3.86, 9.13], [2.82, 9.31, 9.13], [6.18, 9.05, 0.64], [8.62, 9.6, 2.11], [7.47, 8.37, 4.62], [3.77, 1.06, 8.97], [6.59, 10.57, 2.77], [3.46, 8.57, 0.77], [8.88, 4.09, 9.42], [5.58, 1.04, 0.41], [8.17, 1.72, 9.99], [2.67, 0.54, 0.79], [8.45, 9.53, 10.13], [0.88, 0.79, 8.65], [4.83, 1.67, 3.15], [0.6, 2.84, 0.25], [1.39, 7.06, 4.36], [0.68, 7.1, 1.14], [8.85, 0.82, 4.12], [3.54, 3.13, 1.31], [8.08, 3.47, 4.23], [5.01, 8.5, 3.17], [9.73, 0.94, 1.13], [7.55, 2.11, 1.89], [4.86, 7.98, 5.97], [5.45, 3.64, 10.11], [4.22, 0.12, 6.56], [5.94, 6.69, 10.33], [3.24, 6.11, 0.3], [7.63, 8.74, 7.22], [7.34, 4.43, 0.86], [0.23, 10.62, 4.98], [2.74, 2.93, 4.23], [5.39, 5.1, 8.0], [9.14, 5.95, 4.42], [4.27, 5.22, 5.49], [9.58, 4.44, 2.09], [9.92, 5.85, 6.9], [2.14, 1.54, 6.32], [1.91, 9.02, 6.39], [5.61, 9.43, 8.73], [3.81, 6.2, 3.11], [7.7, 6.45, 8.17], [2.63, 6.87, 8.2]], "Ti": [[6.86, 8.78, 2.92], [10.07, 0.21, 2.87], [4.59, 2.63, 8.71]], "Zr": [[4.37, 10.1, 10.36], [0.04, 6.09, 2.83]]}}, "density": {"method": "The volume that VASP's r²SCAN+rVV10 gave after the learned potential's quench.", "known_error": "It was 4% from the measured density (root mean square) in 45 oxide glasses and dense films.", "g_per_cm3": 8.81}, "thermal_conductivity": {"method": "Calculated by the harmonic theory of Allen and Feldman, in r²SCAN+rVV10 without spin, by our plane-wave PAW DFT code. That relaxed the cell's atoms again at its volume, to 0.003 eV/Å, and found its force constants by perturbation theory, at 500 eV and Γ. They were interpolated to 4×4×4 wavevectors, with the long-ranged forces of the Born charges. A mode's diffusivity sums its couplings to the others by the heat flux, and we gave that sum's delta function a Gaussian's standard deviation of 1.2 meV, which is four spacings of the lower half of the modes. The modes have Bose–Einstein statistics, and the structure is frozen at every temperature. Anharmonicity, the long free paths of sound waves, any electrons' heat and a film's interfaces are left out.", "known_error": "It usually reads low, and it failed its check on films. For about 55 bulk oxide glasses at room temperature, it gave a median 0.8 of the measured value, and 0.65 to 1.1 for eight in ten. About a quarter of those were measured as diffusivities, which we multiplied by our own heat capacities. For 19 oxide and nitride films the median was 0.8 too, but that range was 0.5 to 1.6, and it predicted the changes between one laboratory's films no better than assuming none. In–Zn and In–Ga–Zn oxides read 0.45 to 0.75, and no oxide of Hf or Zr could be checked. Other temperatures are nearly unchecked, and the cold values can be much lower still, as Si₃N₄'s was at 100 K.", "at_300_k_w_per_m_k": 0.856, "along_x_y_and_z_at_300_k_w_per_m_k": [0.856, 0.858, 0.855], "by_temperature_w_per_m_k": {"100 K": 0.407, "150 K": 0.569, "200 K": 0.695, "250 K": 0.789, "300 K": 0.856, "400 K": 0.941, "500 K": 0.989, "600 K": 1.02}}, "dielectric_response": {"method": "Perturbation theory in r²SCAN+rVV10 by our DFT code, on a shifted 2×2×2 mesh, with the ions' part from the harmonic modes at Γ. One soft mode can dominate that part in a cell.", "known_error": "These weren't themselves checked against measurements. In 356 oxide cells both constants were a median 2% above those of a method in VASP, whose static constant erred by about 25% against measured oxides. That one was 1.6 to 1.8 times too high for five of nine films with much La or Zr, and only 0.4 to 0.6 of the four highest measured constants, those of Nb₂O₅, SrTa₂O₆, LaLuO₃ and a bismuth borate.", "electronic_dielectric_constant": 4.54, "static_dielectric_constant": 20.2, "mean_born_charges_e": {"Hf": 5.03, "O": -2.51, "Ti": 4.78, "Zr": 5.23}}, "notes_on_the_results": {"remarks": ["3 of the 6 melts showed Bragg peaks at first, and ended amorphous only when cooled again, faster."]}, "run_times": ["r²SCAN+rVV10 relaxation, perturbation theory with a field and Allen–Feldman sums in our DFT code (99 atoms): 587 s on 16 vCPUs (AMD EPYC)."]}